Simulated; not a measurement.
{"formula": "Tl2AgICl4", "space_group": "P2/m", "property": "Bader charges", "method": {"name": "r²SCAN+rVV10, with Bader's analysis of the density", "program": "our DFT code", "known_error": "In our tests on over 100 crystals, our DFT code's and VASP's mean charges of an element differed by 0.01 e in the median, and by about 0.3 e at most, in perchlorates, where our DFT code's match a calculation with all the electrons."}, "notes": ["Sites are numbered by element in the order of the structure's list, and are given only where an element's atoms differ by 0.05 e or more.", "A Bader charge is not an oxidation state: in a salt it's usually smaller, and in an alloy it also counts how the atoms share the space.", "Our own script averages the atoms' charges, and gives any maximum of the density on a bond between two like atoms of a non-metal or metalloid to those atoms.", "The values leave out spin–orbit coupling.", "The remaining notes are on the crystal's structure and ground state.", "r²SCAN+rVV10 puts Cu's and Ag's filled d levels too high, so such a compound's gap is typically 1 to 2 eV too narrow, and can close.", "With spin–orbit coupling a gap in r²SCAN+rVV10 is usually too narrow, so it needn't be nearer the real one than the gap without."], "caution": "The crystal's structure or ground state is in some doubt; see the notes after the results.", "values": {"mean_charges_e": {"Tl": 0.77, "Ag": 0.53, "I": 0.33, "Cl": -0.6}, "charges_of_unlike_sites_e": {"Cl1": -0.56, "Cl2": -0.65}, "mean_basin_volumes_Å3": {"Tl": 29.0, "Ag": 23.2, "I": 33.8, "Cl": 26.9}}, "structure": {"cell": {"a": 4.935, "b": 5.75, "c": 8.421, "beta": 111.19}, "sites": [["Tl", "1a", 0, 0, 0], ["Tl", "1f", 0, 0.5, 0.5], ["Ag", "1e", 0.5, 0.5, 0], ["I", "1g", 0.5, 0, 0.5], ["Cl", "2m", -0.3024, 0, 0.2572], ["Cl", "2n", -0.2612, 0.5, 0.7989]], "relaxed_in": "r²SCAN+rVV10", "starting_structure": "a calculated one from the Alexandria database"}, "ground_state": {"method": "r²SCAN+rVV10", "program": "our DFT code", "energy_above_hull_meV_per_atom": 91, "magnetic_order": "none"}, "notes_on_the_results": {"notes": ["The remaining notes are on the crystal's structure and ground state.", "The crystal's relaxation moved far from the starting structure."]}, "run_times": {"this_property": ["Our DFT code, r²SCAN+rVV10 single point with Bader charges (8 atoms, 200 k-points): 39 s on 4 vCPUs (Intel Xeon)."]}}